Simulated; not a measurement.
{"formula": "MnNi6Ge", "space_group": "P4/mmm", "property": "magnetic moments under pressure", "method": {"name": "r²SCAN, from cells of slightly less and more volume with the shape and atoms relaxed, at 0 K", "program": "dft", "known_error": "In our tests of r²SCAN on three strongly magnetic metals, the net moment's fall with pressure was within 12% of the measured one in two of them, but three times too small in YFe₂, and in 29 crystals whose d ln m/d ln V was 1 or more, another meta-GGA found no magnetic order in half, and typically differed by a factor of two in the rest."}, "notes": ["The remaining notes are on the crystal's structure and ground state.", "r²SCAN can give a metal moments that are too large, or that the real one lacks, and can choose the wrong order."], "values": {"log_moment_slope_with_log_volume": 0.83, "hydrostatic_bulk_modulus_GPa": 196}, "structure": {"cell": {"a": 5.009, "c": 3.548}, "sites": [["Mn", "1a", 0, 0, 0], ["Ni", "2f", 0, 0.5, 0], ["Ni", "4k", 0.2505, 0.2505, 0.5], ["Ge", "1c", 0.5, 0.5, 0]], "relaxed_in": "r²SCAN", "starting_structure": "a calculated one from the Alexandria database"}, "ground_state": {"method": "r²SCAN", "program": "dft", "energy_above_hull_meV_per_atom": 18, "magnetic_order": "ferromagnetic"}, "notes_on_the_results": {"notes": ["With 2% less and more volume (steps of 0.02 in ln V), and the shape and atoms relaxed, in the same magnetic order, the pressure changes by +4.11 and −3.72 GPa, which is a bulk modulus of 196 GPa. Each 1% of volume changes a by 0.35% and c by 0.30%.", "The integral of the spin density's size, which is 0.97 μB per atom, changes by −1.67% when squeezed and by +1.65% when stretched, so d ln m/d ln V is 0.83. The net moment changes by −0.099 and +0.098 μB per formula unit."]}, "run_times": {"this_property": ["r²SCAN relaxation in a fixed cell, 7 runs (8 atoms, 980 k-points, spin-polarised): from 13 s (1 step) to 22 s (2 steps) on 16 vCPUs (AMD EPYC), summing to 2.1 min."]}}